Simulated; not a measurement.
{"formula": "BaMnSnS4", "space_group": "Fdd2", "property": "Mössbauer parameters", "of": {"nucleus": "119Sn"}, "method": {"name": "r²SCAN+rVV10", "program": "dft", "known_error": "In our tests its isomer shifts missed 27 measured ones by 0.12 mm/s on average, and its splittings were typically a quarter off, and too large for tin(II)."}, "notes": ["The parameters are for atoms at rest. Velocities are for the γ ray of 23.87 keV. The splitting has the sign of eQVzz, for the excited level's tabulated quadrupole moment Q of −132 mb (Stone, IAEA, INDC(NDS)-0833, 2021). A site's number counts its element's sites in the structure's order.", "The hyperfine field rests on the calculated magnetic order, leaves out its orbital and dipolar parts, and isn't given as a value. At Sb in Pd₂MnSb it was 15% too large (Phys. Rev. C 13, OSTI 7362589).", "The isomer shift is against CaSnO₃ or SnO₂, from the density at the nucleus by a straight line that is fitted to the measured shifts of 27 sites. How well it ranks similar crystals hasn't been tested.", "Spin–orbit coupling is left out, which can move the gradients at and beside Sn. In our tests it moved some heavy elements' by next to nothing, and Bi's in Bi₂Se₃ by over half.", "The gradients are those of the magnetic state, whose order, uneven filling of the orbitals or slight distortion can give a site a gradient or an asymmetry that the structure's symmetry forbids.", "The remaining notes are on the crystal's structure and ground state.", "Without a U, the gap in r²SCAN+rVV10 of a compound with moments on an open d shell can be several times too narrow.", "r²SCAN+rVV10 can choose the wrong magnetic order, or give one to a crystal that really has none."], "values": {"sites": {"Sn1": {"isomer_shift_mm_per_s": 1.33, "quadrupole_splitting_mm_per_s": 0.48, "Vzz_1e21_V_per_m2": -5.72, "asymmetry": 0.25, "Vzz_axis": "at 16° to its shortest bond (to S)", "contact_hyperfine_field_T": null}, "Sn2": {"isomer_shift_mm_per_s": 1.33, "quadrupole_splitting_mm_per_s": 0.42, "Vzz_1e21_V_per_m2": -4.97, "asymmetry": 0.22, "Vzz_axis": "at 24° to its shortest bond (to S)", "contact_hyperfine_field_T": null}}, "mean_isomer_shift_mm_per_s": 1.33}, "structure": {"cell": {"a": 21.501, "b": 21.819, "c": 12.91}, "sites": [["Ba", "8a", 0, 0, 0], ["Ba", "8a", 0, 0, 0.4995], ["Ba", "16b", 0.0005, 0.2479, 0.9996], ["Mn", "16b", 0.0735, 0.3745, 0.2865], ["Mn", "16b", 0.1118, 0.376, 0.7525], ["Sn", "16b", 0.0696, 0.1251, 0.2103], ["Sn", "16b", 0.1132, 0.1245, 0.7498], ["S", "16b", 0.0286, 0.1238, 0.8687], ["S", "16b", 0.0312, 0.3757, 0.6272], ["S", "16b", 0.0452, 0.3743, 0.1086], ["S", "16b", 0.0466, 0.1262, 0.3905], ["S", "16b", 0.1237, 0.041, 0.1298], ["S", "16b", 0.1239, 0.042, 0.6268], ["S", "16b", 0.1229, 0.2086, 0.6296], ["S", "16b", 0.1241, 0.2085, 0.1277]], "relaxed_in": "r²SCAN+rVV10", "starting_structure": "a measured one from the Crystallography Open Database"}, "ground_state": {"method": "r²SCAN+rVV10", "program": "dft", "energy_above_hull_meV_per_atom": 7, "magnetic_order": "antiferromagnetic"}, "notes_on_the_results": {"notes": ["At Sn1 the calculation gives a contact hyperfine field of size 10.8 T.", "At Sn2 the calculation gives a contact hyperfine field of size 9.5 T.", "By Löwdin's projections, Sn1's valence shell holds 1.16 s and 1.99 p electrons, of which the p orbital along the axis of Vzz holds 0.69 electrons, and the two across it 0.65 each on average; Sn2's valence shell holds 1.16 s and 1.98 p electrons, of which the p orbital along the axis of Vzz holds 0.68 electrons, and the two across it 0.65 each on average. These counts move charge from anions to cations, so they compare only between sites with like neighbours, and to about 0.03 electron. In our tests an imbalance of under 0.2 electron followed the gradient poorly. In a few test crystals an s electron was worth about +3.6 mm/s of shift, and a p electron −0.4."]}, "run_times": {"this_property": ["r²SCAN+rVV10 single point with electric field gradients (56 atoms, 3×3×3 k-mesh, spin-polarised): 3.8 min on 16 vCPUs (AMD EPYC).", "r²SCAN+rVV10 single point (56 atoms, 3×3×3 k-mesh, spin-polarised): 5.4 min on 16 vCPUs (AMD EPYC).", "Together these used 2.4 vCPU-hours."]}}